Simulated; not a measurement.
{"formula": "CePdCuGe2", "space_group": "I-4m2", "property": "relaxed structure and formation energy", "method": {"name": "r²SCAN", "program": "dft", "known_error": "On alloys and other crystals with few anions or none in our tests, it missed measured formation enthalpies by 0.05 eV per atom and volumes by 1.5% on average. Its competing phases and elements may have used any of our builds. Put on one zero, their energies agreed within 0.13 meV per atom in nine of ten, but about one magnetic run in fifty ended in another state."}, "notes": ["A learned potential took the relaxation's first steps, and DFT finished it. No distortion of lower symmetry was looked for, except any that an order of spins or orbitals brings, so the crystal may be unstable against one.", "The hull is built from a list of measured and predicted phases of these elements, in the same method. Most of those were relaxed by a learned potential and then loosely by DFT, which in a few left the potential's cell as it was.", "In our tests the cohesive energies of 22 transition metals missed by 0.4 eV per atom on average, and a compound carries its elements' errors in proportion.", "The states at the Fermi level are averaged over about 0.1 eV.", "The formation energy is relative to fcc Ce, fcc Pd (ferromagnetic in r²SCAN, unlike the real metal; the moments lower that metal by about 10 meV per Pd atom), fcc Cu and diamond Ge.", "Our list of phases has no other structure of this formula, so none was compared.", "r²SCAN leaves the 4f electron of trivalent Ce at the Fermi level, which can make an insulator a metal. A partly filled 4f shell has several states in r²SCAN, and a calculation can end in one that is up to 0.1 eV per atom above the lowest.", "r²SCAN can give a metal moments that are too large, or that the real one lacks, and can choose the wrong order.", "The moment on Ce is the spin alone, without the orbital moment, which opposes the spin and is usually larger."], "values": {"formation_energy_eV_per_atom": -0.702, "energy_above_hull_meV_per_atom": 4, "cohesive_energy_eV_per_atom": 4.65, "band_gap_eV": 0.0, "states_at_fermi_level_per_eV_per_atom": 0.52, "unenhanced_sommerfeld_coefficient_mJ_per_K2_per_mol_of_atoms": 1.24, "density_g_per_cm3": 8.22, "volume_Å3_per_atom": 18.39, "magnetic_order": "antiferromagnetic", "kind_of_order_is_decided_in_this_method": true, "net_moment_μB_per_formula_unit": 0.0, "dimensions_of_bonding": 3, "is_polar": false, "nearest_neighbours_Å": {"Cu–Ge": 2.49, "Pd–Ge": 2.49, "Ce–Ge": 3.25}, "neighbours": {"Ce": "8 Ge at 3.25 Å, 4 Pd at 3.32 Å and 4 Cu at 3.32 Å [2 more Ge at 3.84 Å]", "Pd": "4 Ge at 2.49 Å, 4 Cu at 3.01 Å and 4 Ce at 3.32 Å", "Cu": "4 Ge at 2.49 Å, 4 Pd at 3.01 Å and 4 Ce at 3.32 Å", "Ge": "2 Pd at 2.49 Å, 2 Cu at 2.49 Å, 1 Ge at 2.49 Å and 4 Ce at 3.25 Å [1 more Ce at 3.84 Å]"}, "lowest_mixture_of_other_formulas": [{"formula": "CeCu2Ge2", "space_group": "I4/mmm", "share_of_atoms": 0.5, "formation_energy_eV_per_atom": -0.568, "structure_is_from": "the Materials Project"}, {"formula": "CePd2Ge2", "space_group": "I4/mmm", "share_of_atoms": 0.5, "formation_energy_eV_per_atom": -0.843, "structure_is_from": "the Materials Project"}], "energy_above_that_mixture_meV_per_atom": 4}, "structure": {"cell": {"a": 4.251, "c": 10.177}, "sites": [["Ce", "2a", 0, 0, 0], ["Pd", "2c", 0, 0.5, 0.25], ["Cu", "2d", 0, 0.5, 0.75], ["Ge", "4e", 0, 0, 0.3775]], "relaxed_in": "r²SCAN", "before_relaxation": {"source": "a calculated one, made by putting other elements into a structure from the Materials Project or the Crystallography Open Database and relaxing it with the learned potential PET-OMat", "space_group": "I-4m2", "cell": {"a": 4.22, "c": 10.33}, "sites": [["Ce", "2a", 0, 0, 0], ["Pd", "2c", 0, 0.5, 0.25], ["Cu", "2d", 0, 0.5, 0.75], ["Ge", "4e", 0, 0, 0.3799]]}}, "notes_on_the_results": {"notes": ["The relaxed crystal is itself among the listed phases, one from OQMD."]}, "run_times": {"relaxation_and_ground_state": ["The learned potential PET-MAD, first guess at the structure, which DFT may not use (5 atoms): 13 s on 4 vCPUs (AMD EPYC).", "r²SCAN single point, 9 runs (spin-polarised): from 15 s (5 atoms, 128 k-points) to 2.5 min (10 atoms, 216 k-points, light settings) on 4 vCPUs (AMD EPYC), summing to 8.0 min.", "r²SCAN single point, 2 runs (10 atoms, spin-polarised): 37 s (256 k-points, light settings) and 1.7 min (512 k-points) on 16 vCPUs (AMD EPYC).", "r²SCAN relaxation (5 atoms, 512 k-points, spin-polarised, 6 steps): 42 s on 16 vCPUs (AMD EPYC).", "r²SCAN single point (5 atoms, 400 k-points, light settings): 5 s on 4 vCPUs (AMD EPYC).", "r²SCAN single point with band energies (10 atoms, 512 k-points, bands at 250 k-points, spin-polarised): 2.3 min on 16 vCPUs (AMD EPYC).", "Together these used 2.0 vCPU-hours."]}}